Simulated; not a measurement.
{"formula": "Rb3MoF8", "space_group": "Cmc2_1", "property": "a calculation that gave no result", "of": {"calculation": "magnetocrystalline anisotropy", "settings": {"functional": "r2SCAN", "self-consistent": false}}, "method": {"name": "magnetocrystalline anisotropy, for the crystal as relaxed in r²SCAN+U (U = 2.7 eV on Mo)", "program": "dft"}, "notes": ["The remaining notes are on the crystal's structure and ground state.", "The gap in r²SCAN+U may be too narrow, but a U on Mo or W can also open a gap in a crystal that is really a metal.", "r²SCAN+U can choose the wrong magnetic order, or give one to a crystal that really has none.", "A U can give moments to a compound with one d electron that really has none, as it does the metal SrVO₃, and VO₂, whose ions really pair.", "With a U, an order of the d orbitals can distort a crystal far more than it really does."], "caution": "The crystal's structure or ground state is in some doubt; see the notes after the results.", "structure": {"cell": {"a": 8.614, "b": 14.666, "c": 6.538}, "sites": [["Rb", "4a", 0, 0.1581, 0], ["Rb", "8b", 0.2318, 0.0782, 0.4963], ["Mo", "4a", 0, 0.3369, 0.5036], ["F", "4a", 0, 0.0004, 0.7426], ["F", "4a", 0, 0.2075, 0.4267], ["F", "4a", 0, 0.3401, 0.2072], ["F", "4a", 0, 0.4411, 0.6866], ["F", "8b", 0.144, 0.2838, 0.6995], ["F", "8b", 0.1952, 0.3942, 0.4234]], "relaxed_in": "r²SCAN+U (U = 2.7 eV on Mo)", "starting_structure": "a guess, made by putting other elements into another crystal's structure, and relaxing or resizing it with learned potentials"}, "ground_state": {"method": "r²SCAN+U", "program": "dft", "energy_above_hull_meV_per_atom": 0, "magnetic_order": "ferromagnetic", "kind_of_order_is_decided_in_this_method": false}, "notes_on_the_results": {"notes": ["The anisotropy is not settled, since the spins' response to spin–orbit coupling could not be solved in second variation. Self-consistent runs, which don't need that response, weren't made.", "The remaining notes are on the crystal's structure and ground state.", "The crystal's relaxation began in space group P6_3mc with 24 atoms in the primitive cell, and didn't keep that symmetry.", "The magnetic order is undecided, since the lowest states are too close to rank with confidence."]}, "run_times": {"this_calculation": ["r²SCAN single point with force-theorem magnetic anisotropy, stopped by an error (24 atoms, 36 k-points, spin-polarised): 80 s on 16 vCPUs (Intel Xeon).", "r²SCAN single point (24 atoms, 36 k-points, spin-polarised): 58 s on 4 vCPUs (AMD EPYC).", "r²SCAN single point (24 atoms, 48 k-points, spin-polarised): 23 s on 16 vCPUs (AMD EPYC).", "pymatgen, Ewald sums of magnetic dipoles: 1 s on 4 vCPUs (AMD EPYC).", "Together these used 31 vCPU-minutes."]}}